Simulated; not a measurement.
{"material": "anatase TiO₂ with 4 P for Ti and 1 Ti vacancy in 12 formula units, in the lowest arrangement found, stress-free", "wanted": "its permittivity, soft modes and gap, as a capacitor's dielectric", "series": ["anatase TiO₂ with 4 M for Ti and 1 Ti vacancy in 12 formula units, in the lowest arrangement found, stress-free: M changes", "anatase TiO₂ with n times 4 P for Ti and 1 Ti vacancy, in the lowest arrangement found, stress-free: the share changes"], "method": "Plane-wave PAW DFT in VASP 6.6.1 (a patched build, r10), at 0 K and without spin, in a neutral periodic cell, Ti₇P₄O₂₄. It has a cutoff of 600 eV, mostly the GW potentials, a correction for Pulay stress, and 16 k-points, moved a quarter of a step off Γ. The learned potential PET-MAD relaxed all 174 distinct arrangements of the added and missing atoms. It then searched for distortions from 222 shaken starts, and PBEsol relaxed its lowest 3 minima and went on from the lowest. The arrangements had two searches, of which the second and longer favoured symmetric ones, and replaced the first only if PBEsol put it 3 meV per formula unit lower. Each functional relaxed the atoms and the lattice itself, and went on downhill wherever a vibration at Γ was unstable, alone or with a strain, whose stiffness was taken from the learned potential. So only distortions with this cell's period were tried. Force constants are by central differences: along all 102 directions in PBEsol, and along the soft and polar ones (21 in r²SCAN+rVV10 and 23 in the LDA) in the others, with PBEsol's between the rest. Optical permittivities and Born charges are by perturbation theory, which VASP doesn't have for meta-GGAs. So each permittivity that is labelled r²SCAN+rVV10 has that functional's structure and forces, but PBEsol's optical part and Born charges on that structure. For fields of 1 MV/cm, the atoms are relaxed at fixed strain under the field's forces on their zero-field Born charges, with the symmetry that the field leaves. Gaps are on a finer mesh through Γ. A hybrid's is for the r²SCAN+rVV10 structure, as PBEsol's gap there plus the hybrid's change from it on a coarse mesh. The dielectric-dependent hybrid is PBE0 with its share of exact exchange set to 1 over PBEsol's mean optical permittivity there.", "definitions": "Permittivities are relative and at fixed strain, for one domain with classical ions at 0 K, and have no part from moving walls, hopping defects or carriers. a, b and c are the conventional axes of the ideal anatase structure, as this cell deforms them. Where it shears them, values along a, b and c are along the three perpendicular directions that lie nearest to them. A mean is a third of the trace. A numerical range is for every force constant being 0.1 eV/Å² stiffer or softer, and a permittivity is given as over a value where a direction that carries a dipole is too flat to resolve. The permittivity between two fields is the change in electric displacement over the change in field, each applied to the relaxed cell. An axis's soft mode is the lowest transverse vibration that gives at least a tenth of the ions' permittivity along it, or else the one that gives most. Where several give about a tenth, a slight change in the forces can change which that is. A negative frequency is an imaginary one. A polar distortion is one that allows a polarisation which the ions on their ideal sites wouldn't, and may be only a dopant's off-centring. Shifts are from the nearest ideal sites, less the anions' mean shift. Their polarisation has no part from the electrons, and includes that of the atoms that move around a dopant or vacancy, which isn't ferroelectricity. Space groups hold within 0.012 Å, and coordinations are Hoppe's effective ones. A cell's framework is the bonds of the cations on Ti's sites, up to 1.3 times each one's mean length. The cell counts as its phase while it keeps most of the ideal framework's bonds, gains few others, and keeps roughly its shape, so it may be tilted, distorted, or rebuilt around a dopant.", "known_errors": ["Against measurements, where the first method is judged by marks that were set beforehand. In these checks alone, a cell with any polar distortion counts as having a 1/ε of 0, since none of the measured crystals is ferroelectric.", "1/ε of rutile, anatase, SnO₂ and GeO₂ at room temperature, in r²SCAN+rVV10, PBEsol and the LDA: 7 values are off by a mean 27%, 31% and 21%, or with signs −23%, −31% and −19% (mark 20%). That misses.", "1/ε of rutile, titanates and BaZrO₃ under 50 K, in r²SCAN+rVV10, PBEsol and the LDA: 6 values are off by a mean 32%, 49% and 31%, or with signs −27%, −49% and −2.7% (mark 20%). That misses.", "1/ε between undoped oxides or their axes, in r²SCAN+rVV10, PBEsol and the LDA: 20 changes are off by 23%, 24% and 26% of their mean size (mark 50%); the sign is right in 20, 20 and 20 of 20 (mark 80%). That passes. Scored again afterwards, with each polar cell's own permittivity: 20 changes are off by 24%, 26% and 26% of their mean size; the sign is right in 20, 19 and 20 of 20.", "1/ε with doping or alloying, in rutile, perovskites and MgO, where Al in rutile has only a sign, in r²SCAN+rVV10, PBEsol and the LDA: 7 changes are off by 132%, 122% and 136% of their mean size (mark 50%); the sign is right in 8, 5 and 7 of 10 (mark 80%). That misses. Scored again afterwards, with each polar cell's own permittivity: 7 changes are off by 62%, 72% and 63% of their mean size; the sign is right in 8, 6 and 7 of 10.", "SrTiO₃'s permittivity between ±1 MV/cm at room temperature, from a fit that is probably extrapolated, and which of two directions in rutile a field lowers more, in r²SCAN+rVV10, PBEsol and the LDA: 1 value is off by 39%, 54% and 17%, or with signs 39%, 54% and 17% (mark 30%); the sign is right in 1, 1 and 1 of 1 (mark 100%). That misses.", "Undoped oxides' soft modes at room temperature, in r²SCAN+rVV10, PBEsol and the LDA: 11 values are off by a mean 17%, 27% and 15%, or with signs −14%, −27% and −9% (mark 15%). That misses.", "Undoped oxides' lattice constants at room temperature, in r²SCAN+rVV10, PBEsol and the LDA: 12 values are off by a mean 0.2%, 0.3% and 1.2%, or with signs −0.2%, −0.3% and −1.2% (mark 0.5%). That passes.", "Undoped oxides' optical permittivity, which for the first method is PBEsol's on its structure, in r²SCAN+rVV10, PBEsol and the LDA: 7 values are off by a mean 15%, 16% and 15%, or with signs 15%, 16% and 15% (mark 10%). That misses.", "Undoped oxides' gaps, mostly optical ones, in HSE06, the dielectric-dependent hybrid, r²SCAN+rVV10, PBEsol and the LDA: 18 values are off by a mean 8%, 6%, 29%, 42% and 40%, or with signs −2.6%, 3.0%, −29%, −42% and −40% (mark 10%); 11 changes are off by 38%, 20%, 38%, 48% and 43% of their mean size (mark 50%); the sign is right in 10, 11, 10, 9 and 10 of 11 (mark 80%). That passes.", "A ferroelectric cell's permittivity is that of one frozen domain. So a dopant or strain that makes it more polar can lower it here, and yet raise it at room temperature, by bringing the Curie point nearer. No such permittivity has a check against measurements.", "A finer k-mesh moved a soft mode's force constant by up to 0.1 eV/Å² in rutile, anatase and SrTiO₃, which is about 3% of a permittivity of 100, and 30% of one of 1,000. Equivalent axes can differ by as much. Four cases were repeated whole on finer meshes, which moved their gaps by under 1%.", "In the first 63 repeats in Quantum ESPRESSO, with other potentials, PBEsol's 1/ε differed by a median 3%. Soft crystals differed more: KTaO₃'s permittivity was about 330 here and 2,500 there, and BaO's 109 and 75.", "A doped cell is one arrangement, and not an average over them. So the arrangement, and the cell's shape, can decide the sign of a change, and of a trend with the share.", "The learned potential slightly favours polar forms. Of the first 135 cells that were searched again from another seed, two ended lower, by 1 and 4 meV per formula unit. "], "doubts": ["Some of these results are doubtful; see the notes after them."], "static_permittivity_along_a_b_c": {"r²SCAN+rVV10": [26.6, 19.7, 15.7], "PBEsol": [28.9, 20.1, 16.3], "LDA": [24.6, 19.4, 15.2]}, "mean_static_permittivity": {"r²SCAN+rVV10": 20.7, "PBEsol": 21.8, "LDA": 19.7}, "principal_static_permittivities": {"r²SCAN+rVV10": [15.6, 19.4, 26.9], "PBEsol": [16.2, 19.8, 29.2], "LDA": [15.2, 18.9, 25.2]}, "optical_permittivity_along_a_b_c": {"PBEsol on the r²SCAN+rVV10 structure": [4.82, 4.83, 4.58], "PBEsol": [4.77, 4.79, 4.54], "LDA": [4.82, 4.85, 4.59]}, "along a (the most polarisable axis in PBEsol)": {"static_permittivity's_numerical_range": {"r²SCAN+rVV10": [26.1, 27.1], "PBEsol": [28.3, 29.5], "LDA": [24.2, 25.0]}, "permittivity_between_fields_of_±1_MV_per_cm": {"r²SCAN+rVV10": 26.7, "PBEsol": 29.0, "LDA": 24.6}, "polarisation_gained_in_each_field_uC_per_cm2": {"r²SCAN+rVV10": [2.17, 2.37], "PBEsol": [2.32, 2.64], "LDA": [2.02, 2.16]}, "energy_stored_in_each_field_J_per_cm3": {"r²SCAN+rVV10": [1.07, 1.2], "PBEsol": [1.13, 1.35], "LDA": [1.0, 1.09]}}, "soft_mode_along_a_b_c_per_cm": {"r²SCAN+rVV10": [326, 344, 344], "PBEsol": [299, 308, 337], "LDA": [326, 344, 346]}, "its_share_of_the_ions'_permittivity": {"r²SCAN+rVV10": [0.12, 0.08, 0.11], "PBEsol": [0.09, 0.09, 0.1], "LDA": [0.11, 0.11, 0.08]}, "the_cell's_lowest_and_highest_optical_vibration_per_cm": {"PBEsol": [82, 1165]}, "gap_eV": {"r²SCAN+rVV10": 3.05, "PBEsol": 2.62, "LDA": 2.66, "HSE06": 4.28, "dielectric-dependent hybrid": 4.66}, "dielectric-dependent_hybrid's_share_of_exact_exchange": 0.211, "space_group": {"r²SCAN+rVV10": "P1, whose arrangement is itself polar", "PBEsol": "P1, whose arrangement is itself polar", "LDA": "P1, whose arrangement is itself polar"}, "a_b_c_A": {"r²SCAN+rVV10": [3.763, 3.503, 10.321], "PBEsol": [3.782, 3.527, 10.378], "LDA": [3.748, 3.476, 10.257]}, "angles_deg": {"r²SCAN+rVV10": [87.7, 92.7, 91.0], "PBEsol": [87.4, 92.9, 91.0], "LDA": [87.9, 92.7, 90.9]}, "volume_per_formula_unit_A3": {"r²SCAN+rVV10": 33.94, "PBEsol": 34.53, "LDA": 33.34}, "mean_polar_shift_of_Ti_along_a_b_c_A": {"r²SCAN+rVV10": [0.075, -0.01, 0.021], "PBEsol": [0.074, -0.016, 0.015], "LDA": [0.082, -0.005, 0.022]}, "polarisation_of_the_ions'_shifts_by_formal_charges_uC_per_cm2": {"r²SCAN+rVV10": 14.9, "PBEsol": 14.0, "LDA": 15.0}, "what_explains_them_in_r²SCAN+rVV10": {"by_element": {"Ti": {"mean_bond_A": 1.916, "shortest_bond_A": 1.755, "coordination": 5.2, "largest_shift_A": 0.98, "mean_PBEsol_born_charge_along_a_b_c_e": [5.46, 5.6, 5.24]}, "P": {"mean_bond_A": 1.534, "shortest_bond_A": 1.495, "coordination": 4.0, "largest_shift_A": 0.96, "mean_PBEsol_born_charge_along_a_b_c_e": [4.53, 4.66, 4.19]}, "O": {"largest_shift_A": 1.81, "mean_PBEsol_born_charge_along_a_b_c_e": [-2.35, -2.41, -2.23]}}, "framework's_bonds": {"ideal": 66, "lost": 11, "new": 1}, "valence_edge": {"over_the_mean_potential_at_the_oxygen_cores_eV": 122.63, "elements'_shares": {"O": 0.97}}, "conduction_edge": {"over_the_mean_potential_at_the_oxygen_cores_eV": 125.68, "elements'_shares": {"Ti": 0.92, "O": 0.08}}}, "changes": {"from": "anatase TiO₂, stress-free", "1000 over the mean static permittivity": {"r²SCAN+rVV10": 27.4, "PBEsol": 26.6, "LDA": 28.3, "methods_agree_on_the_sign": "yes"}, "the permittivity between fields of ±1 MV/cm along the most polarisable axis": {"r²SCAN+rVV10": -30.6, "PBEsol": -33.6, "LDA": -28.5, "methods_agree_on_the_sign": "yes"}, "the gap, in eV": {"r²SCAN+rVV10": 0.5, "PBEsol": 0.48, "LDA": 0.55, "HSE06": 0.59, "dielectric-dependent hybrid": 1.16, "methods_agree_on_the_sign": "yes"}}, "r²SCAN+rVV10_structure": {"cell_A": [[7.523, -0.066, -0.191], [1.729, 5.333, 5.224], [1.814, -5.173, 4.997]], "fractional_positions": {"Ti": "0.0245 0.3215 0.6939; 0.0404 0.9250 0.9652; 0.5504 0.3001 0.6873; 0.3767 0.1032 0.4497; 0.2717 0.5114 0.0769; 0.4234 0.7321 0.7329; 0.8935 0.1067 0.4121", "P": "0.4015 0.0915 0.0138; 0.4719 0.5524 0.3169; 0.8620 0.4657 0.1385; 0.8726 0.7551 0.6920", "O": "0.1144 0.1807 0.4508; 0.0091 0.5541 0.1900; 0.4802 0.4867 0.8699; 0.2979 0.2797 0.6516; 0.5734 0.1253 0.8696; 0.6184 0.1263 0.4806; 0.2527 0.2658 0.0436; 0.3553 0.8963 0.5678; 0.3255 0.6843 0.2425; 0.3259 0.9456 0.9336; 0.4681 0.5489 0.5246; 0.4413 0.3755 0.2524; 0.2012 0.6916 0.8975; 0.4519 0.0268 0.1946; 0.8887 0.4496 0.9328; 0.7958 0.3113 0.6178; 0.0146 0.1228 0.8337; 0.8438 0.2966 0.2406; 0.9251 0.9055 0.5642; 0.6657 0.6001 0.2151; 0.8658 0.8140 0.8906; 0.0054 0.5804 0.6217; 0.6702 0.7407 0.6953; 0.9711 0.9599 0.2064"}}, "notes_on_the_results": {"doubts": ["The anatase cell is partly rebuilt, since its framework has 1 bond that the ideal phase lacks."]}, "run_times": ["a search with the learned potential PET-MAD (35 atoms): 486 s on 16 vCPUs (AMD EPYC).", "a search with the learned potential PET-MAD (35 atoms): 420 s on 32 vCPUs (Intel Xeon).", "PBEsol relaxation in VASP, 4 runs (35 atoms): 349 to 571 s each on 32 vCPUs (AMD EPYC).", "PBEsol forces on displaced atoms in VASP, 17 runs (35 atoms): 1,084 to 2,250 s each on 32 vCPUs (AMD EPYC).", "r²SCAN+rVV10 relaxation in VASP, 2 runs (35 atoms): 876 to 1,227 s each on 32 vCPUs (AMD EPYC).", "PBEsol permittivity and Born charges by perturbation theory in VASP, 2 runs (35 atoms): 1,448 to 1,985 s each on 32 vCPUs (AMD EPYC, Intel Xeon).", "r²SCAN+rVV10 forces on displaced atoms in VASP, 12 runs (35 atoms): 765 to 2,488 s each on 32 vCPUs (AMD EPYC, Intel Xeon).", "r²SCAN+rVV10 relaxation under constant forces in VASP, 2 runs (35 atoms): 1,031 to 1,526 s each on 32 vCPUs (AMD EPYC, Intel Xeon).", "r²SCAN+rVV10 levels on a fine mesh in VASP (35 atoms): 466 s on 32 vCPUs (AMD EPYC).", "PBEsol relaxation under constant forces in VASP, 2 runs (35 atoms): 279 to 424 s each on 32 vCPUs (AMD EPYC, Intel Xeon).", "PBEsol levels on a fine mesh in VASP, 2 runs (35 atoms): 202 to 302 s each on 32 vCPUs (AMD EPYC, Intel Xeon).", "LDA relaxation in VASP (35 atoms): 591 s on 32 vCPUs (AMD EPYC).", "LDA forces on displaced atoms in VASP, 5 runs (35 atoms): 463 to 1,721 s each on 32 vCPUs (AMD EPYC, Intel Xeon).", "LDA permittivity and Born charges by perturbation theory in VASP (35 atoms): 1,484 s on 32 vCPUs (AMD EPYC).", "LDA relaxation under constant forces in VASP, 2 runs (35 atoms): 270 to 416 s each on 32 vCPUs (AMD EPYC, Intel Xeon).", "LDA levels on a fine mesh in VASP (35 atoms): 242 s on 32 vCPUs (AMD EPYC).", "HSE06 single point in VASP (35 atoms): 639 s on 32 vCPUs (AMD EPYC).", "dielectric-dependent hybrid single point in VASP (35 atoms): 457 s on 32 vCPUs (Intel Xeon)."]}